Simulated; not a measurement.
{"formula": "Ga3PSe3", "space_group": "Pmn2_1", "property": "large polarons", "method": {"name": "r²SCAN, by Fröhlich's model and Feynman's solution of it, from the band masses, the Born charges and the vibrations at Γ", "program": "dft", "known_error": "In our tests on six simple semiconductors and halides, the electrons' coupling lay within 20% of the value that follows from measurements in five (listed by Devreese, arXiv:cond-mat/0004497) and was half of it in CuCl (whose measured phonon we took from memory), and holes, edges of d or f bands and compounds of Pb, Bi or Po weren't tested."}, "notes": ["Spin–orbit coupling is left out. Where an edge is made of the levels of Se, other than s levels, it can change that carrier's mass severalfold, and the other values change with the mass.", "Masses are in electron masses, at the polar phonons' energy from each band edge, and α is the Fröhlich coupling. The model leaves out short-range forces, which can trap a carrier whatever its α.", "Here k is in the reciprocal vectors of the cell that is given.", "The remaining notes are on the crystal's structure and ground state.", "The gap in r²SCAN is typically 20 to 30% too narrow, by our tests."], "caution": "Some of these results are doubtful; see the notes after them.", "structure": {"cell": {"a": 3.86, "b": 15.504, "c": 5.553}, "sites": [["Ga", "2a", 0, 0.0587, 0], ["Ga", "2a", 0, 0.5683, 0.0077], ["Ga", "2a", 0, 0.8108, 0.0114], ["P", "2a", 0, 0.9368, 0.2537], ["Se", "2a", 0, 0.1916, 0.2349], ["Se", "2a", 0, 0.4329, 0.2329], ["Se", "2a", 0, 0.6889, 0.2604]], "relaxed_in": "r²SCAN", "starting_structure": "a calculated one, made by putting other elements into a structure from the Materials Project or the Crystallography Open Database and relaxing it with the learned potential PET-OMat"}, "values": {"electron_frohlich_coupling": 0.355, "electron_polaron_binding_meV": 10, "electron_polaron_mass_m_e": 0.17, "hole_frohlich_coupling": 0.96, "hole_polaron_binding_meV": 29, "hole_polaron_mass_m_e": 1.2, "mean_longitudinal_polar_phonon_meV": 28}, "ground_state": {"method": "r²SCAN", "program": "dft", "energy_above_hull_meV_per_atom": 6, "magnetic_order": "none"}, "notes_on_the_results": {"notes": ["ε∞ is 7.50 and ε₀ is 10.6, and 1/ε∞ − 1/ε₀, as a mean over directions, is 0.0387. The longitudinal polar modes that screen most lie between 7 and 47 meV. One mean stands for them only roughly.", "Electrons, at Γ: the conductivity mass is 0.16, and α uses ⟨√m⟩² = 0.16. Summed over the polar modes, α is 0.35, and with a mean phonon of 28 meV the length √(ħ/2mω) is 29.0 Å. The polaron is bound by 10.0 meV, and its mass is 0.17. Another valley at a point near k = (0, 0.5, 0.39), 0.08 eV further from the gap, is left out.", "Holes, at Γ: the conductivity mass is 0.86, and α uses ⟨√m⟩² = 1.4. Summed over the polar modes, α is 0.96, and with a mean phonon of 30 meV the length √(ħ/2mω) is 9.6 Å. The polaron is bound by 28.9 meV, and its mass is 1.2. With the band's anisotropy, the coupling is taken to add to the polaron's mass as α = 1.72 would in a round band. By direction and band, the masses run from about 0.33 to 18 or more, so one mass stands for them only roughly.", "With so narrow a calculated gap, ε∞ and a light band's mass can be far off, and the polarons' values with them."]}, "run_times": {"this_property": ["r²SCAN DFPT Γ-point phonons, permittivity and Born charges with their ground state (14 atoms, 70 k-points, 240-point k-mesh for the density and further k-points of its own for the field's response): 3.3 min on 16 vCPUs (AMD EPYC).", "r²SCAN single point with band energies (14 atoms, 24 k-points, bands at 56 k-points): 15 s on 16 vCPUs (AMD EPYC).", "r²SCAN single point with band energies, 3 runs (14 atoms, 24 k-points): from 15 s to 17 s (both of those: bands at 7 k-points) on 4 vCPUs, summing to 48 s.", "Together these used 61 vCPU-minutes."]}}